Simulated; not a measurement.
{"material": "amorphous Ge₂₈Sn₈Te₆₄", "family": "selector and phase-change alloys", "design": {"base": "Te", "second": "Sn", "second_percent": 8, "third": "Ge", "third_percent": 28, "fourth": null, "fourth_percent": 0}, "nominal_atomic_percent": {"Ge": 28.0, "Sn": 8.0, "Te": 64.0}, "method": "One cell of this glass, which learned potentials quenched from the melt and DFT then relaxed. One cell's values scatter about the glass's. The melts were cooled under a load, which was chosen to bring six trial glasses near their measured densities. So fast a quench leaves more disorder than a real glass has, and the composition may really crystallise or unmix. VASP then calculated the cells in r²SCAN+rVV10 at one k-point, without spin. A cell counts as relaxed if no force is over 0.15 eV/Å. A learned potential proposes how the ions follow a strain or a field, and directions in which it slides are pinned. That can leave one cell's modulus a fifth too high. The moduli are Voigt's averages, an upper bound. Neighbours are counted within 0.4 Å of the sum of their covalent radii but not across four-membered rings, and their means are over the atoms. The mean bond length averages each kind of bond's median. The formation energy is from the elements' crystals and molecules, whose runs had their own cutoff and k-meshes, with no correction. The electrons' responses are plain r²SCAN's. The spectrum is of independent electrons on a finer mesh, with the empty bands raised by HSE06's shift. Tauc's line is fitted where α is 100,000 to 400,000 per cm. The index is at 1550 nm, from that spectrum alone. The index leaves out the defects' absorption, below the Tauc gap or under 0.25 eV in r²SCAN. A nearly gapless cell's index can be a fifth from the others'.", "check_against_measurements": {"summary": "Against measurements on chalcogenide films and glasses, this method's mean error, and its root-mean-square error in a change, were: density 3% low and 4% (32 cases, and 1 with no value); Young's modulus 14% low and 20% (32 cases); index 7% high and 11% (18 cases); dielectric constant κ 4% high and 24% (8 cases, and 2 with no value); Tauc gap 22% low and 29% (27 cases). Over amorphous materials of all sorts, they were 1% high and 2% for 50 bond lengths, and 1% high and 13% for 53 coordination numbers. Between like materials the Tauc gap did no better than predicting no change. There were too few cases to judge dielectric constant κ. No formation energy or thermal conductivity was compared.", "properties": {"density": {"bar": "met", "least_change_taken_as_resolved": "10%"}, "Young's modulus": {"bar": "missed, with an error in a change of 20%, against a bar of 13% and 44% for predicting no change", "least_change_taken_as_resolved": "22%"}, "refractive index": {"bar": "missed, with an error in a change of 11%, against a bar of 3.5% and 22% for predicting no change", "least_change_taken_as_resolved": "13%"}, "mean bond length": {"bar": "missed, with an error in a change of 2.7% among films, against a bar of 2% and 22% for predicting no change", "least_change_taken_as_resolved": "4%"}, "mean coordination number": {"bar": "missed, with an error in a change of 13% (15% among films), against a bar of 10% and 69% for predicting no change", "least_change_taken_as_resolved": "17%"}}, "failed": {"Tauc gap, between like materials": "an error in a change of 29%, against a bar of 9% and 24% for predicting no change"}}, "atoms_in_the_cell": {"Ge": 28, "Sn": 8, "Te": 64}, "density_g_per_cm3": 5.717, "youngs_modulus_gpa": 28.15, "mean_coordination": 2.86, "mean_bond_length_angstrom": 2.781, "formation_energy_ev_per_atom": 0.012, "bulk_modulus_gpa": 21.542, "shear_modulus_gpa": 10.977, "failures": [], "structure_from_the_learned_potential": {"cubic_cell_side_angstrom": 14.68, "positions_angstrom": {"Ge": [[14.467, 9.382, 5.448], [7.183, 12.766, 14.136], [2.485, 14.343, 6.807], [7.075, 2.454, 11.382], [9.609, 10.6, 5.373], [11.77, 2.707, 0.19], [5.164, 10.892, 14.027], [14.503, 10.071, 9.151], [7.213, 8.77, 12.087], [9.966, 13.52, 1.389], [12.655, 11.565, 2.901], [6.32, 12.276, 6.657], [0.209, 3.735, 5.893], [4.894, 0.301, 4.467], [0.458, 3.184, 12.479], [0.511, 11.753, 0.689], [7.155, 5.763, 2.089], [3.664, 13.844, 0.472], [6.796, 5.774, 9.206], [6.351, 1.445, 7.683], [3.017, 6.189, 14.483], [1.179, 9.504, 14.395], [3.734, 3.767, 11.746], [9.722, 3.072, 8.739], [2.822, 10.706, 7.313], [13.647, 5.49, 10.076], [12.459, 3.73, 6.384], [9.663, 5.98, 5.851]], "Sn": [[11.219, 9.426, 13.624], [8.802, 10.469, 9.438], [6.399, 1.725, 0.596], [2.127, 6.911, 6.853], [9.64, 2.261, 4.396], [3.871, 4.646, 3.845], [6.585, 8.472, 5.852], [13.579, 6.23, 14.453]], "Te": [[11.447, 4.736, 4.173], [5.258, 14.487, 13.169], [14.667, 11.537, 11.32], [0.912, 5.689, 4.354], [5.294, 4.183, 13.825], [8.332, 0.673, 9.665], [10.977, 7.081, 0.952], [9.419, 14.067, 13.252], [11.436, 5.236, 8.297], [9.052, 12.413, 7.37], [11.501, 0.94, 2.209], [12.56, 11.95, 0.294], [2.471, 1.516, 11.764], [14.116, 2.851, 9.657], [1.324, 13.836, 14.013], [3.341, 9.122, 12.996], [5.363, 9.976, 8.001], [11.427, 1.382, 6.73], [5.67, 13.973, 9.209], [3.777, 1.164, 2.214], [3.638, 12.727, 5.081], [0.426, 12.385, 3.24], [4.716, 6.887, 2.123], [2.854, 13.196, 9.11], [0.363, 1.711, 4.303], [12.653, 9.056, 3.592], [8.082, 3.917, 6.694], [2.326, 9.136, 4.874], [9.605, 8.011, 11.492], [9.012, 10.627, 0.645], [14.602, 0.187, 6.538], [8.804, 8.107, 7.668], [11.612, 13.877, 9.751], [5.087, 3.588, 9.497], [1.843, 3.595, 0.469], [1.651, 3.922, 8.054], [12.067, 4.904, 12.203], [2.103, 8.854, 9.251], [6.753, 11.229, 11.296], [13.669, 7.278, 6.826], [11.61, 2.079, 11.176], [8.949, 2.072, 13.733], [14.423, 13.961, 9.868], [4.955, 6.068, 6.239], [8.606, 4.612, 10.876], [3.962, 11.553, 1.644], [11.157, 11.263, 10.896], [12.348, 8.664, 8.941], [1.087, 7.588, 1.46], [13.129, 0.997, 13.292], [8.674, 5.667, 14.569], [14.161, 8.681, 12.562], [6.855, 8.916, 0.06], [1.881, 5.618, 11.656], [3.784, 1.901, 6.245], [7.046, 10.818, 4.267], [6.946, 3.387, 3.091], [5.425, 7.176, 11.159], [14.279, 11.509, 6.958], [13.955, 3.888, 1.559], [7.361, 0.125, 5.36], [10.807, 12.805, 4.212], [7.35, 13.904, 1.961], [8.482, 7.284, 3.754]]}}, "structure_relaxed_by_dft": {"cubic_cell_side_angstrom": 14.795, "positions_angstrom": {"Ge": [[14.541, 9.419, 5.625], [7.283, 12.907, 14.328], [2.413, 14.419, 6.829], [7.055, 2.625, 11.593], [9.635, 10.685, 5.436], [12.107, 2.616, 0.184], [5.177, 11.093, 14.029], [14.563, 10.12, 9.317], [7.225, 8.899, 12.118], [10.196, 13.624, 1.367], [12.754, 11.585, 2.999], [6.326, 12.419, 6.613], [0.152, 3.75, 5.919], [4.89, 0.205, 4.492], [0.247, 3.047, 12.355], [0.479, 11.864, 0.736], [7.306, 5.934, 2.136], [3.708, 13.978, 0.496], [6.834, 5.766, 9.194], [6.312, 1.506, 7.736], [3.163, 6.464, 14.571], [1.2, 9.626, 14.519], [3.608, 3.863, 11.925], [9.749, 3.093, 8.713], [2.805, 10.805, 7.447], [13.615, 5.44, 10.111], [12.49, 3.721, 6.425], [9.718, 6.036, 5.919]], "Sn": [[11.249, 9.328, 13.917], [8.817, 10.581, 9.499], [6.526, 1.772, 0.681], [2.325, 6.919, 6.992], [9.751, 2.266, 4.315], [3.854, 4.663, 3.606], [6.657, 8.596, 5.842], [13.942, 6.102, 14.344]], "Te": [[11.531, 4.752, 4.202], [5.342, 14.674, 13.334], [14.624, 11.622, 11.471], [0.953, 5.8, 4.506], [5.354, 4.233, 13.906], [8.263, 0.815, 9.876], [11.282, 6.934, 1.02], [9.541, 14.243, 13.423], [11.411, 5.262, 8.351], [9.01, 12.527, 7.404], [11.757, 0.891, 2.243], [12.622, 11.956, 0.347], [2.45, 1.533, 11.837], [14.173, 2.804, 9.671], [1.345, 13.948, 14.168], [3.335, 9.303, 13.07], [5.37, 10.1, 7.987], [11.389, 1.376, 6.719], [5.809, 14.149, 9.349], [3.842, 1.184, 2.257], [3.565, 12.772, 5.065], [0.404, 12.426, 3.306], [4.877, 7.045, 2.161], [2.833, 13.281, 9.146], [0.287, 1.77, 4.246], [12.744, 9.083, 3.734], [8.082, 3.933, 6.688], [2.301, 9.141, 5.019], [9.673, 8.217, 11.545], [9.109, 10.704, 0.736], [14.662, 0.197, 6.539], [8.706, 8.091, 7.799], [11.673, 13.899, 9.687], [5.026, 3.616, 9.689], [2.462, 3.837, 0.692], [1.627, 3.718, 8.095], [12.119, 4.715, 12.304], [2.111, 8.989, 9.4], [6.714, 11.357, 11.36], [13.88, 7.279, 7.03], [11.567, 1.858, 11.184], [9.042, 2.141, 13.881], [14.555, 13.915, 9.696], [5.126, 6.2, 6.147], [8.665, 4.683, 10.922], [4.113, 11.694, 1.663], [11.131, 11.421, 11.008], [12.425, 8.669, 9.009], [1.136, 7.605, 1.396], [13.265, 0.838, 13.201], [8.916, 5.78, 14.753], [14.235, 8.805, 12.715], [6.863, 9.065, 14.779], [1.744, 5.755, 12.0], [3.765, 1.842, 6.242], [7.12, 10.977, 4.256], [6.942, 3.568, 3.111], [5.49, 7.278, 11.065], [14.319, 11.58, 7.134], [14.413, 3.847, 1.434], [7.335, 0.185, 5.443], [10.901, 12.842, 4.316], [7.609, 14.142, 2.018], [8.667, 7.42, 3.804]]}}, "run_times": ["melt and quench on a learned NEP in LAMMPS, and an anneal on PET-MAD-S 1.6, 6 runs (100 atoms): 1,506 to 5,139 s each on 4 vCPUs (AMD EPYC, Intel Xeon).", "r²SCAN+rVV10 relaxation in VASP, 6 runs (100 atoms): 924 to 3,066 s each on 16 vCPUs (AMD EPYC).", "a step, with no result, 4 runs: 70 to 9,866 s each on 16 vCPUs (AMD EPYC, Intel Xeon).", "r²SCAN+rVV10 elastic constants in VASP, 6 runs (100 atoms): 1,114 to 1,820 s each on 16 vCPUs (AMD EPYC, Intel Xeon).", "HSE06 levels in VASP, 4 runs (100 atoms): 190 to 292 s each on 16 vCPUs (AMD EPYC, Intel Xeon).", "r²SCAN optical spectrum in VASP, 4 runs (100 atoms): 439 to 1,139 s each on 16 vCPUs (AMD EPYC, Intel Xeon)."]}